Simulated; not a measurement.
{"material": "amorphous In₆₈Ga₃₂ oxide", "family": "amorphous oxide semiconductors", "design": {"base": "In", "second": "Ga", "second_percent": 32, "third": null, "third_percent": 0, "fourth": null, "fourth_percent": 0}, "nominal_atomic_percent": {"Ga": 12.8, "In": 27.2, "O": 60.0}, "method": "One cell of this glass, which learned potentials quenched from the melt and DFT then relaxed. One cell's values scatter about the glass's. Springs kept the hot anions from pairing. So fast a quench leaves more disorder than a real glass has, and the composition may really crystallise or unmix. VASP then calculated the cells in r²SCAN+rVV10 at one k-point, without spin. A cell counts as relaxed if no force is over 0.15 eV/Å. A learned potential proposes how the ions follow a strain or a field, and directions in which it slides are pinned. That can leave one cell's modulus a fifth too high. The moduli are Voigt's averages, an upper bound. Neighbours are counted within 1.32 times the cation's usual distance to its three nearest anions, and their means are over the cations. The mean bond length averages each kind of bond's median. The formation energy is from the elements' crystals and molecules, whose runs had their own cutoff and k-meshes, with no correction. The electrons' responses are plain r²SCAN's. ε∞ is from our DFT code, by perturbation theory on a 3×3×3 mesh, with the cells as VASP had relaxed them. The ions' part of κ is VASP's, with Born charges from a finite field at one k-point. The spectrum is VASP's, of independent electrons on a 3×3×3 mesh, with the empty bands raised by HSE06's shift. Tauc's line is fitted where α is 30,000 to 200,000 per cm, and no gap is given where it ends well below the cells' lowest transitions. The index is at 633 nm, from our DFT code's ε∞, with that spectrum's dispersion.", "check_against_measurements": {"summary": "Against measurements on dense films and bulk glasses of oxides and oxynitrides, this method's mean error, and its root-mean-square error in a change, were: density 1% low and 5% (45 cases); Young's modulus 18% low and 21% (29 cases); index 1% high and 3% (34 cases); dielectric constant κ 3% low and 37% (76 cases); Tauc gap 13% low and 23% (31 cases, and 1 with no value). Over amorphous materials of all sorts, they were 1% high and 2% for 50 bond lengths, and 1% high and 13% for 53 coordination numbers. No formation energy or thermal conductivity was compared. Those cases had ε∞ from VASP's finite field at one k-point, so the index and κ with our DFT code's ε∞ haven't been compared with measurements.", "properties": {"density": {"bar": "met", "least_change_taken_as_resolved": "12%"}, "Young's modulus": {"bar": "missed, with an error in a change of 21% (23% among films), against a bar of 11% and 64% for predicting no change", "least_change_taken_as_resolved": "26%"}, "refractive index": {"bar": "missed, with an error in a change of 4.1% among films, against a bar of 3.5% and 19% for predicting no change", "least_change_taken_as_resolved": "7%"}, "dielectric constant κ": {"bar": "missed, with an error in a change of 37% (45% among films), against a bar of 15% and 90% for predicting no change", "least_change_taken_as_resolved": "57%"}, "mean bond length": {"bar": "missed, with an error in a change of 2.7% among films, against a bar of 2% and 22% for predicting no change", "least_change_taken_as_resolved": "4%"}, "mean coordination number": {"bar": "missed, with an error in a change of 13% (15% among films), against a bar of 10% and 69% for predicting no change", "least_change_taken_as_resolved": "17%"}}}, "atoms_in_the_cell": {"Ga": 13, "In": 27, "O": 60}, "density_g_per_cm3": 6.323, "youngs_modulus_gpa": 106.737, "mean_coordination": 5.175, "mean_bond_length_angstrom": 2.073, "formation_energy_ev_per_atom": -1.829, "static_dielectric_constant": 14.316, "refractive_index": 2.11, "bulk_modulus_gpa": 97.194, "shear_modulus_gpa": 40.524, "electronic_dielectric_constant": 4.208, "hse06_gap_between_levels_at_gamma_ev": 2.147, "failures": [], "structure_from_the_learned_potential": {"cubic_cell_side_angstrom": 10.95, "positions_angstrom": {"Ga": [[1.373, 2.557, 10.459], [0.6, 2.556, 7.018], [0.124, 0.102, 8.799], [0.305, 4.162, 4.859], [0.495, 5.268, 7.996], [2.229, 6.173, 5.719], [8.795, 0.746, 1.325], [7.417, 8.865, 0.466], [1.777, 9.003, 4.261], [10.254, 7.711, 5.142], [0.42, 2.492, 2.225], [4.766, 6.835, 0.09], [3.161, 1.489, 2.156]], "In": [[10.817, 0.407, 4.448], [5.728, 5.015, 4.999], [9.309, 3.37, 9.824], [2.605, 10.192, 7.094], [8.403, 5.899, 6.562], [8.184, 9.608, 6.412], [6.705, 3.67, 8.184], [5.303, 9.247, 8.653], [6.13, 2.9, 2.837], [7.681, 0.526, 9.068], [10.209, 8.304, 9.029], [10.284, 5.207, 1.508], [3.79, 9.189, 2.172], [6.238, 10.887, 3.7], [2.208, 9.989, 10.473], [7.574, 6.129, 10.165], [4.354, 3.933, 10.791], [3.267, 2.123, 4.978], [4.15, 1.792, 8.318], [7.562, 6.542, 2.884], [10.54, 8.776, 1.891], [1.745, 6.824, 10.635], [5.52, 0.595, 0.486], [5.195, 7.992, 5.4], [2.86, 4.88, 2.587], [4.362, 5.932, 7.937], [8.272, 2.21, 5.789]], "O": [[4.045, 8.631, 7.08], [10.202, 1.049, 2.464], [8.65, 4.717, 0.344], [1.64, 5.339, 4.19], [8.402, 8.008, 10.005], [3.438, 8.195, 0.314], [2.188, 2.941, 1.414], [3.834, 0.918, 6.527], [4.274, 3.728, 3.904], [1.322, 5.819, 1.409], [2.974, 2.827, 9.688], [1.149, 9.441, 8.552], [1.143, 0.976, 7.604], [3.611, 8.684, 4.147], [10.577, 3.899, 3.134], [9.449, 10.321, 8.561], [0.26, 3.469, 8.647], [0.866, 0.748, 10.386], [6.707, 10.357, 7.604], [7.183, 4.525, 3.334], [6.558, 7.232, 0.901], [1.816, 3.375, 5.928], [4.429, 5.431, 1.365], [10.87, 3.222, 0.428], [9.36, 7.036, 1.891], [4.245, 0.847, 3.516], [3.694, 10.627, 9.061], [1.626, 1.638, 3.48], [5.503, 7.289, 9.339], [3.395, 0.063, 0.961], [8.924, 6.58, 4.617], [6.048, 4.689, 9.913], [10.566, 5.204, 6.347], [4.766, 2.427, 1.286], [9.064, 0.28, 5.554], [3.433, 5.79, 9.923], [6.649, 1.77, 4.579], [0.539, 8.618, 10.92], [6.504, 10.073, 10.32], [1.55, 10.478, 5.319], [1.147, 7.669, 5.416], [7.326, 4.067, 6.115], [2.139, 5.858, 7.519], [5.776, 9.791, 1.929], [8.447, 5.036, 8.538], [7.099, 1.175, 1.928], [4.749, 3.785, 7.511], [6.772, 9.315, 4.901], [10.372, 9.188, 4.006], [5.773, 6.78, 3.808], [9.445, 7.976, 6.889], [6.373, 6.545, 6.697], [0.07, 6.365, 9.392], [1.607, 9.235, 2.443], [8.777, 9.831, 1.293], [8.807, 1.45, 10.587], [5.861, 1.755, 9.544], [8.309, 2.267, 8.004], [10.376, 2.529, 5.531], [4.039, 6.114, 5.788]]}}, "structure_relaxed_by_dft": {"cubic_cell_side_angstrom": 10.926, "positions_angstrom": {"Ga": [[1.353, 2.551, 10.418], [0.614, 2.548, 7.007], [0.122, 0.101, 8.787], [0.305, 4.152, 4.846], [0.484, 5.255, 7.989], [2.227, 6.16, 5.712], [8.785, 0.744, 1.315], [7.384, 8.855, 0.486], [1.768, 8.997, 4.255], [10.232, 7.694, 5.133], [0.422, 2.495, 2.217], [4.758, 6.812, 0.103], [3.16, 1.493, 2.148]], "In": [[10.785, 0.419, 4.442], [5.705, 4.992, 4.979], [9.282, 3.372, 9.805], [2.6, 10.156, 7.083], [8.379, 5.894, 6.554], [8.165, 9.582, 6.408], [6.681, 3.659, 8.155], [5.29, 9.221, 8.64], [6.131, 2.901, 2.814], [7.66, 0.53, 9.031], [10.182, 8.281, 9.009], [10.248, 5.2, 1.5], [3.809, 9.187, 2.184], [6.247, 10.862, 3.696], [2.207, 9.956, 10.47], [7.55, 6.123, 10.135], [4.338, 3.918, 10.763], [3.282, 2.101, 4.967], [4.132, 1.78, 8.287], [7.533, 6.536, 2.871], [10.527, 8.76, 1.884], [1.736, 6.81, 10.614], [5.507, 0.601, 0.471], [5.187, 7.974, 5.4], [2.852, 4.865, 2.581], [4.349, 5.92, 7.933], [8.249, 2.214, 5.767]], "O": [[4.018, 8.58, 7.088], [10.193, 1.036, 2.457], [8.601, 4.705, 0.351], [1.631, 5.344, 4.17], [8.378, 8.002, 9.981], [3.439, 8.183, 0.324], [2.191, 2.961, 1.4], [3.852, 0.886, 6.5], [4.26, 3.704, 3.88], [1.314, 5.812, 1.411], [2.971, 2.801, 9.663], [1.138, 9.405, 8.53], [1.183, 0.977, 7.612], [3.611, 8.688, 4.159], [10.529, 3.894, 3.131], [9.414, 10.303, 8.5], [0.268, 3.45, 8.649], [0.856, 0.732, 10.39], [6.666, 10.346, 7.567], [7.183, 4.519, 3.323], [6.545, 7.204, 0.911], [1.83, 3.367, 5.907], [4.429, 5.404, 1.372], [10.832, 3.229, 0.434], [9.342, 7.03, 1.899], [4.251, 0.809, 3.5], [3.684, 10.605, 9.048], [1.638, 1.64, 3.476], [5.5, 7.271, 9.326], [3.402, 0.062, 0.955], [8.88, 6.584, 4.61], [6.017, 4.688, 9.866], [10.533, 5.191, 6.334], [4.761, 2.422, 1.277], [9.001, 0.272, 5.492], [3.411, 5.769, 9.908], [6.616, 1.782, 4.574], [0.533, 8.6, 10.895], [6.496, 10.064, 10.282], [1.542, 10.483, 5.315], [1.149, 7.663, 5.425], [7.303, 4.067, 6.102], [2.134, 5.853, 7.521], [5.805, 9.755, 1.909], [8.438, 5.021, 8.521], [7.088, 1.184, 1.918], [4.719, 3.768, 7.48], [6.772, 9.277, 4.881], [10.373, 9.174, 3.995], [5.742, 6.766, 3.794], [9.431, 7.948, 6.891], [6.363, 6.556, 6.706], [0.044, 6.335, 9.397], [1.624, 9.216, 2.425], [8.769, 9.807, 1.296], [8.792, 1.448, 10.549], [5.854, 1.772, 9.508], [8.303, 2.263, 7.973], [10.355, 2.509, 5.525], [4.038, 6.09, 5.778]]}}, "run_times": ["melt and quench on the learned potential PET-MAD-S 1.6, 6 runs (100 atoms): 5,705 to 9,880 s each on 4 vCPUs (AMD EPYC, Intel Xeon).", "r²SCAN response to a field in our DFT code, 4 runs (100 atoms): 27 to 30 s each on one H100."]}